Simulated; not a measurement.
{"material": "amorphous Ga₀.₇Ti₀.₃O₁.₆₅ on InGaAs₂", "family": "amorphous insulators on silicon, germanium and other cubic channels", "design": {"channel": "InGaAs2", "host": "Ga", "guest": "Ti", "share": 0.3, "nitrogen": 0}, "what": "one cell of amorphous Ga₀.₇Ti₀.₃O₁.₆₅", "formula": "Ga30Ti13O71", "method": "Quenched from the melt with the learned potential PET-MAD, which also gave the vibrations, and relaxed with its cell in r²SCAN (our DFT code). The gap with vibrations is from one snapshot, so its difference from the gap at rest is noisy. A gap is at Γ. It passes over one filled level for every 20 anions, and up to as many empty ones that are spread over fewer than ten atoms. The optical permittivity is from r²SCAN in VASP.", "check_against_measurements": {"summary": "This method failed its check, against internal photoemission from one group on 12 channels and photoemission from seven groups on silicon. Between channels, a change in the insulator's conduction edge over the channel's valence edge was 0.68 eV off (root mean square), where 0.5 was allowed and predicting no change gives 0.70. A change of insulator was 0.69 eV off for electrons, against 0.64, and 0.87 for holes, against 0.92. Without silica, both were about twice as far off as predicting no change. Against internal photoemission, the conduction edges of insulators other than silica lay 0.5 eV too low on silicon, on average, and 0.5 eV too high on germanium. Barriers for holes were 0.7 eV too high on average, and Al₂O₃'s and HfO₂'s on silicon 0.9 to 2.3 eV too high. Nine of the alloy channels weren't compared, SiGe among them. The channel's gap, which the barrier for electrons subtracts, is unchecked, as are the density, the permittivity and the bonds.", "properties": {}}, "caveats": ["By our own rule, a cell is partly crystallised if its cations' strongest Bragg peak is over half a perfect crystal's. Glassy ones have 0.15 to 0.4 of it, and some lie between.", "The hybrid's gaps of these glasses can miss those of real films by about 2 eV either way. Silica's is 9.9 eV against a measured 8.9 (Afanas'ev and Stesmans, 2000)."], "quench_ps": 14.4, "partly_crystallised": false, "density_g_cm3": 4.153, "optical_permittivity_zz": 3.452, "gap_ev": {"r2scan": 3.527, "hse06": 4.779, "dielectric_dependent_pbe0": 5.94, "dielectric_dependent_pbe0_with_vibrations": 5.608}, "cations": {"Ga": {"anions_around": 4.467, "median_bond_angstrom": 1.875}, "Ti": {"anions_around": 5.154, "median_bond_angstrom": 1.928}}, "largest_force_left_ev_angstrom": 0.047, "structure_from_learned_potential": {"lattice_angstrom": [[11.577, 0.0, 0.0], [0.0, 11.577, 0.0], [0.0, 0.0, 11.577]], "sites_fractional": [["O", 0.0097, 0.5138, 0.3661], ["O", 0.9196, 0.0818, 0.4087], ["Ti", 0.9536, 0.6681, 0.8481], ["Ga", 0.9713, 0.8005, 0.0754], ["Ga", 0.408, 0.0895, 0.7515], ["O", 0.2417, 0.4535, 0.2848], ["O", 0.8608, 0.5083, 0.1378], ["Ga", 0.2425, 0.9326, 0.5459], ["Ga", 0.2607, 0.5063, 0.1175], ["O", 0.1034, 0.5479, 0.1364], ["Ga", 0.8581, 0.3784, 0.6388], ["O", 0.1817, 0.8277, 0.1452], ["O", 0.4916, 0.1044, 0.6156], ["Ga", 0.0175, 0.5392, 0.5309], ["Ga", 0.7892, 0.0692, 0.321], ["Ga", 0.2203, 0.774, 0.991], ["Ti", 0.2866, 0.0775, 0.3322], ["O", 0.8384, 0.3042, 0.7724], ["Ga", 0.8784, 0.1185, 0.5589], ["O", 0.506, 0.2897, 0.2039], ["O", 0.2964, 0.9092, 0.3875], ["O", 0.4282, 0.7583, 0.1922], ["Ti", 0.9839, 0.5817, 0.2205], ["Ga", 0.9038, 0.0781, 0.0406], ["O", 0.2208, 0.309, 0.6336], ["O", 0.0661, 0.7406, 0.9671], ["O", 0.6881, 0.7494, 0.1527], ["Ga", 0.8502, 0.9495, 0.8112], ["O", 0.0157, 0.6783, 0.6061], ["Ga", 0.7216, 0.9029, 0.6007], ["O", 0.5536, 0.8418, 0.0032], ["O", 0.0873, 0.9037, 0.5599], ["Ti", 0.0937, 0.2723, 0.0279], ["O", 0.5579, 0.0336, 0.1263], ["O", 0.2455, 0.6831, 0.3281], ["Ti", 0.5302, 0.4964, 0.5192], ["Ga", 0.3602, 0.3544, 0.6924], ["O", 0.4175, 0.4804, 0.1636], ["O", 0.3124, 0.9005, 0.9556], ["O", 0.4909, 0.3685, 0.9625], ["O", 0.7034, 0.898, 0.769], ["O", 0.3257, 0.8074, 0.6012], ["O", 0.4251, 0.6296, 0.4979], ["Ga", 0.1236, 0.401, 0.7446], ["Ti", 0.6777, 0.9132, 0.1171], ["O", 0.9505, 0.8235, 0.783], ["O", 0.9414, 0.7285, 0.212], ["O", 0.2862, 0.6201, 0.0029], ["O", 0.612, 0.5679, 0.0568], ["O", 0.6392, 0.4337, 0.4294], ["Ti", 0.8488, 0.3324, 0.1462], ["Ga", 0.9588, 0.2099, 0.7977], ["O", 0.8318, 0.617, 0.7703], ["O", 0.8585, 0.7055, 0.9831], ["Ti", 0.294, 0.5648, 0.4218], ["O", 0.3212, 0.9924, 0.1777], ["O", 0.3718, 0.1442, 0.0175], ["O", 0.866, 0.9827, 0.6475], ["O", 0.3041, 0.2246, 0.3003], ["Ga", 0.4798, 0.7464, 0.5973], ["Ga", 0.2237, 0.5875, 0.8566], ["O", 0.6095, 0.6299, 0.6007], ["Ga", 0.7663, 0.6338, 0.6235], ["O", 0.0106, 0.1658, 0.6432], ["O", 0.5648, 0.8765, 0.5459], ["O", 0.4925, 0.0181, 0.8676], ["O", 0.1835, 0.5311, 0.5162], ["O", 0.7823, 0.9649, 0.014], ["O", 0.236, 0.0903, 0.4928], ["O", 0.467, 0.0693, 0.3629], ["O", 0.0748, 0.2635, 0.4159], ["O", 0.226, 0.7388, 0.8197], ["Ga", 0.5382, 0.7066, 0.0984], ["Ga", 0.1559, 0.9939, 0.129], ["Ga", 0.7638, 0.6254, 0.0815], ["Ti", 0.973, 0.8233, 0.6179], ["O", 0.921, 0.074, 0.8751], ["O", 0.4937, 0.4076, 0.64], ["Ga", 0.5674, 0.8781, 0.8474], ["Ti", 0.2984, 0.8125, 0.2602], ["O", 0.8779, 0.1374, 0.194], ["Ga", 0.3575, 0.2855, 0.9518], ["O", 0.4753, 0.783, 0.7624], ["Ga", 0.3223, 0.8452, 0.762], ["O", 0.2738, 0.4582, 0.7848], ["O", 0.7095, 0.037, 0.5036], ["O", 0.8407, 0.5129, 0.552], ["Ga", 0.3846, 0.3619, 0.2841], ["Ti", 0.5497, 0.0324, 0.4967], ["O", 0.3728, 0.2369, 0.8], ["Ga", 0.1041, 0.3872, 0.3226], ["O", 0.1364, 0.131, 0.039], ["O", 0.1294, 0.0628, 0.273], ["O", 0.8516, 0.3357, 0.3009], ["O", 0.8134, 0.7784, 0.5648], ["O", 0.7267, 0.944, 0.2589], ["O", 0.0491, 0.3072, 0.1918], ["O", 0.287, 0.9943, 0.714], ["Ga", 0.0105, 0.1667, 0.2978], ["O", 0.4067, 0.4351, 0.4232], ["O", 0.7034, 0.3424, 0.1025], ["O", 0.9275, 0.2511, 0.0177], ["Ga", 0.139, 0.204, 0.5521], ["Ga", 0.735, 0.3157, 0.4036], ["Ga", 0.5465, 0.1431, 0.2424], ["O", 0.2377, 0.3644, 0.0283], ["O", 0.6739, 0.1801, 0.3343], ["O", 0.0869, 0.289, 0.8561], ["Ti", 0.5524, 0.4106, 0.0914], ["O", 0.8048, 0.2625, 0.5375], ["O", 0.0679, 0.5465, 0.8317], ["O", 0.0171, 0.4103, 0.6281], ["O", 0.0025, 0.9555, 0.0818], ["Ti", 0.4165, 0.0028, 0.0302]]}, "structure_after_r2scan": {"lattice_angstrom": [[11.68, 0.237, 0.136], [0.237, 11.636, -0.159], [0.136, -0.159, 11.336]], "sites_fractional": [["O", 0.0149, 0.5159, 0.3755], ["O", 0.9159, 0.0872, 0.4057], ["Ti", 0.9569, 0.671, 0.8362], ["Ga", 0.9753, 0.7869, 0.0815], ["Ga", 0.4005, 0.0853, 0.7497], ["O", 0.2413, 0.4521, 0.2899], ["O", 0.853, 0.5074, 0.1527], ["Ga", 0.2386, 0.9344, 0.551], ["Ga", 0.2573, 0.5069, 0.1214], ["O", 0.0978, 0.5416, 0.1376], ["Ga", 0.8651, 0.382, 0.6391], ["O", 0.1804, 0.8292, 0.1449], ["O", 0.4845, 0.0947, 0.6102], ["Ga", 0.022, 0.5443, 0.5434], ["Ga", 0.7818, 0.0625, 0.3341], ["Ga", 0.2211, 0.7738, 0.9875], ["Ti", 0.2781, 0.0787, 0.3302], ["O", 0.8391, 0.3252, 0.7808], ["Ga", 0.892, 0.1241, 0.5658], ["O", 0.5026, 0.2858, 0.1975], ["O", 0.2957, 0.9115, 0.3857], ["O", 0.4303, 0.7639, 0.1877], ["Ti", 0.9786, 0.5764, 0.2287], ["Ga", 0.8999, 0.0586, 0.0413], ["O", 0.229, 0.3118, 0.6268], ["O", 0.0694, 0.742, 0.9596], ["O", 0.6868, 0.7502, 0.1504], ["Ga", 0.8347, 0.9612, 0.818], ["O", 0.0113, 0.6777, 0.641], ["Ga", 0.7223, 0.9045, 0.5916], ["O", 0.5585, 0.8364, 0.995], ["O", 0.0862, 0.8961, 0.5632], ["Ti", 0.0999, 0.2732, 0.0301], ["O", 0.5567, 0.027, 0.1214], ["O", 0.2528, 0.6793, 0.3222], ["Ti", 0.5331, 0.4942, 0.5186], ["Ga", 0.3661, 0.3517, 0.6888], ["O", 0.4157, 0.48, 0.1645], ["O", 0.315, 0.8954, 0.9489], ["O", 0.4961, 0.3644, 0.9587], ["O", 0.6969, 0.9064, 0.7588], ["O", 0.3293, 0.8116, 0.599], ["O", 0.4289, 0.628, 0.4948], ["Ga", 0.1299, 0.3993, 0.7471], ["Ti", 0.6796, 0.9084, 0.1039], ["O", 0.9409, 0.8367, 0.7904], ["O", 0.9456, 0.7257, 0.2244], ["O", 0.2822, 0.618, 0.0069], ["O", 0.6147, 0.5653, 0.0551], ["O", 0.6438, 0.4333, 0.4223], ["Ti", 0.848, 0.3309, 0.1428], ["Ga", 0.9535, 0.2296, 0.8229], ["O", 0.8261, 0.6261, 0.7761], ["O", 0.868, 0.696, 0.9895], ["Ti", 0.2968, 0.567, 0.4253], ["O", 0.3135, 0.9923, 0.1734], ["O", 0.3686, 0.1451, 0.0201], ["O", 0.8586, 0.99, 0.6441], ["O", 0.3027, 0.2247, 0.3065], ["Ga", 0.482, 0.7447, 0.5936], ["Ga", 0.2224, 0.5856, 0.8576], ["O", 0.6119, 0.6272, 0.5984], ["Ga", 0.7654, 0.6371, 0.6256], ["O", 0.0131, 0.1709, 0.6533], ["O", 0.5672, 0.8671, 0.5378], ["O", 0.4859, 0.015, 0.8652], ["O", 0.1864, 0.547, 0.5265], ["O", 0.781, 0.955, 0.989], ["O", 0.2303, 0.0884, 0.4961], ["O", 0.4658, 0.0652, 0.3531], ["O", 0.0716, 0.2664, 0.4223], ["O", 0.2347, 0.7321, 0.8151], ["Ga", 0.542, 0.7072, 0.0924], ["Ga", 0.1451, 0.9936, 0.1304], ["Ga", 0.7649, 0.6196, 0.079], ["Ti", 0.9696, 0.8277, 0.626], ["O", 0.9084, 0.0886, 0.8805], ["O", 0.4986, 0.4054, 0.6393], ["Ga", 0.5655, 0.8761, 0.839], ["Ti", 0.297, 0.8107, 0.2582], ["O", 0.8772, 0.149, 0.1747], ["Ga", 0.3644, 0.2856, 0.9524], ["O", 0.4757, 0.7801, 0.7594], ["Ga", 0.3225, 0.8463, 0.7667], ["O", 0.2786, 0.4525, 0.7902], ["O", 0.6996, 0.0227, 0.481], ["O", 0.8483, 0.5163, 0.5544], ["Ga", 0.3822, 0.3581, 0.2848], ["Ti", 0.5395, 0.0181, 0.4863], ["O", 0.3763, 0.2353, 0.7969], ["Ga", 0.1081, 0.3846, 0.3289], ["O", 0.1202, 0.1234, 0.0351], ["O", 0.1228, 0.0715, 0.2751], ["O", 0.8653, 0.3229, 0.3066], ["O", 0.8181, 0.7768, 0.5637], ["O", 0.7494, 0.9509, 0.2324], ["O", 0.0576, 0.3053, 0.1951], ["O", 0.2793, 0.9953, 0.7185], ["Ga", 0.9972, 0.1813, 0.2975], ["O", 0.408, 0.4336, 0.4253], ["O", 0.7026, 0.342, 0.1062], ["O", 0.9381, 0.2928, 0.0075], ["Ga", 0.1376, 0.2095, 0.5576], ["Ga", 0.7404, 0.3111, 0.404], ["Ga", 0.5486, 0.1429, 0.2385], ["O", 0.2412, 0.361, 0.0336], ["O", 0.6745, 0.1829, 0.3273], ["O", 0.0975, 0.2866, 0.855], ["Ti", 0.5517, 0.4115, 0.0902], ["O", 0.8046, 0.2624, 0.5443], ["O", 0.0707, 0.5445, 0.8308], ["O", 0.0232, 0.4098, 0.6293], ["O", 0.9955, 0.9432, 0.0916], ["Ti", 0.4117, 0.0022, 0.0304]]}, "run_times": ["r²SCAN and HSE06 on the channel's crystal in our DFT code (8 atoms): 279 s on 16 vCPUs (AMD EPYC).", "melt, quench and vibrations of the glass with PET-MAD, 6 runs (114 atoms): 1,312 to 3,942 s each on 4 vCPUs (AMD EPYC, Intel Xeon).", "r²SCAN relaxation of the glass in our DFT code, 6 runs (114 atoms): 257 to 960 s each on 16 vCPUs (AMD EPYC, Intel Xeon).", "levels of the glass in our DFT code, once with HSE06 and twice with dielectric-dependent PBE0, 6 runs (114 atoms): 387 to 901 s each on 16 vCPUs (AMD EPYC, Intel Xeon).", "melt and quench of the insulator on the channel with PET-MAD, 10 runs (259 atoms): 632 to 3,123 s each on 16 vCPUs (AMD EPYC, Intel Xeon).", "r²SCAN relaxation of the stack in our DFT code, 10 runs (259 atoms): 286 to 473 s each on 16 vCPUs (AMD EPYC, Intel Xeon)."]}